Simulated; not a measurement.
{"formula": "Y3CrGa3Ge2", "space_group": "P-62m", "property": "electric field gradients and quadrupole couplings", "method": {"name": "r²SCAN", "program": "dft", "known_error": "In our tests on 74 crystals, none a known magnet or with a U, 83 quadrupole couplings lay typically 10% from the measured ones, but small ones can be far off, and in four salts with nearly degenerate d orbitals Fe's Mössbauer splittings were mostly 1.6 to 3 times too large."}, "notes": ["The gradients are for atoms at rest. Vzz is the tensor's principal value of largest size. A coupling is the size of eQVzz/h, for the isotope's tabulated quadrupole moment Q (Stone, IAEA, INDC(NDS)-0833, 2021).", "The gradients are those of the magnetic state, whose order, uneven filling of the orbitals or slight distortion can give a site a gradient or an asymmetry that the structure's symmetry forbids. Where it makes a site's atoms differ, the largest is given. An NQR line leaves out the hyperfine field of that order, which would split it.", "The remaining notes are on the crystal's structure and ground state.", "r²SCAN puts the magnetic metals Cr, Fe and Co too low in energy beside many of their compounds, so one that has been made can seem unstable, most of all where that element is among its competing phases.", "r²SCAN can give a metal moments that are too large, or that the real one lacks, and can choose the wrong order."], "caution": "Some of these results are doubtful; see the notes after them.", "values": {"sites": {"Y": {"Vzz_1e21_V_per_m2": -3.0, "asymmetry": 0.92}, "Cr": {"Vzz_1e21_V_per_m2": -2.07, "asymmetry": 0.0, "isotope": "53Cr", "quadrupole_coupling_size_MHz": 7.52, "highest_NQR_line_MHz": 3.76}, "Ga": {"Vzz_1e21_V_per_m2": -9.27, "asymmetry": 0.21, "Vzz_axis": "along c", "isotope": "69Ga", "quadrupole_coupling_size_MHz": 38.3, "highest_NQR_line_MHz": 19.3}, "Ge": {"Vzz_1e21_V_per_m2": -10.7, "asymmetry": 0.0, "isotope": "73Ge", "quadrupole_coupling_size_MHz": 50.7, "highest_NQR_line_MHz": 8.45}}}, "structure": {"cell": {"a": 7.02, "c": 4.202}, "sites": [["Y", "3f", 0.413, 0, 0], ["Cr", "1a", 0, 0, 0], ["Ga", "3g", 0.7615, 0, 0.5], ["Ge", "2d", "1/3", "2/3", 0.5]], "relaxed_in": "r²SCAN", "starting_structure": "a calculated one from the Alexandria database"}, "ground_state": {"method": "r²SCAN", "program": "dft", "energy_above_hull_meV_per_atom": 43, "magnetic_order": "antiferromagnetic"}, "notes_on_the_results": {"notes": ["By Löwdin's projections, Ga's p orbital along the axis of Vzz holds 0.96 electrons, and the two across it 0.68 each on average. These counts move charge from anions to cations, so they compare only between sites with like neighbours, and to about 0.03 electron. In our tests such counts followed large changes of a gradient, but not always those of about 10%.", "At Y, Cr and Ge, a coarser mesh of k-points may change the gradient by up to a quarter, or by 0.04 × 10²¹ V/m² where it is small.", "Where the asymmetry is near 1, Vzz's sign and axis say little."]}, "run_times": {"this_property": ["r²SCAN single point with electric field gradients, 2 runs (18 atoms, spin-polarised): 31 s (294 k-points) and 54 s (648 k-points) on 16 vCPUs (Intel Xeon).", "r²SCAN single point (18 atoms, 294 k-points, spin-polarised): 48 s on 16 vCPUs (Intel Xeon).", "Together these used 35 vCPU-minutes."]}}